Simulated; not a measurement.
{"formula": "Sr2Cu2Sn", "space_group": "C2/c", "property": "plasma frequency and Fermi velocity", "method": {"name": "r²SCAN", "program": "The DFT code and BoltzTraP2 26.3.1", "known_error": "In our tests on 28 metals, its plasma frequencies missed the measured ones by 13% in the median and were mostly too high, most of all in the magnets Fe and FeSn, at 1.7 and 2.6 times the measured."}, "notes": ["BoltzTraP2 interpolated the bands from 617 irreducible k-points. The sums over the Fermi surface are at 300 K, without spin–orbit coupling. The plasma frequency is Drude's, unscreened. All electrons are taken to have one mean free path λ, which isn't calculated. Correlations that make electrons heavier are left out."], "structure": {"cell": {"a": 10.222, "b": 5.92, "c": 8.477, "beta": 104.07}, "sites": [["Sr", "8f", 0.149, 0.1438, 0.1493], ["Cu", "8f", 0.1433, 0.3581, 0.4971], ["Sn", "4e", 0, 0.6425, 0.25]], "relaxed_in": "r²SCAN", "starting_structure": "a calculated one from the Alexandria database"}, "values": {"plasma_frequency_eV": 1.65, "rms_fermi_velocity_1e5_m_per_s": 3.83, "resistivity_times_mean_free_path_1e-16_ohm_m2": 74.6, "lowest_plasma_frequency_eV": 1.22, "highest_plasma_frequency_eV": 2.05, "resistivity_times_mean_free_path_along_best_axis_1e-16_ohm_m2": 53.7, "resistivity_times_mean_free_path_along_worst_axis_1e-16_ohm_m2": 114}, "ground_state": {"method": "r²SCAN", "program": "dft", "energy_above_hull_meV_per_atom": 123, "magnetic_order": "none"}, "notes_on_the_results": {"notes": ["The plasma frequency is 2.05 eV at 5° from [10−1], 1.58 at 16° from [101] and 1.22 along b, with a root mean square of 1.65. On their own k-mesh, these sums have 0.18 states per eV and atom at the Fermi level.", "The resistivity times λ is 53.7 × 10⁻¹⁶ Ω m² at 14° from [10−1], 78.1 at 20° from the normal to the ab plane and 114 along b, with a harmonic mean of 74.6."]}, "run_times": {"this_property": ["r²SCAN single point with band energies, 5 runs (10 atoms, 192 k-points): from 17 s (bands at 88 k-points) to 50 s (bands at 617 k-points) on 16 vCPUs, summing to 2.5 min.", "BoltzTraP2, band interpolation and Boltzmann transport, 3 runs (10 atoms, 5 bands): from 2 s (88 irreducible k-points) to 3 s (617 irreducible k-points) on 4 vCPUs (AMD EPYC), summing to 7 s.", "Together these used 40 vCPU-minutes."]}}